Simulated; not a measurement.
{"formula": "Ca4Si2O7F2", "space_group": "P2_1/c", "property": "point defect", "of": {"defect": "N on O's site", "site": ["O", "4e", 0.4363, 0.2292, 0.6209]}, "method": {"name": "HSE06 supercell at one k-point, with the atoms held where r²SCAN left them after a search in PBEsol, and corrected for its size", "program": "VASP 6.6.1, with our DFT code for the band gap and the permittivities, and pydefect 0.10.1 for the correction"}, "notes": ["Charges from +1 to −1 were calculated, in a supercell of 120 atoms whose images lie 11.0 Å apart. There, at one mean-value k-point, away from Γ, VASP relaxed eleven defect structures with PBEsol, and then, with r²SCAN, the best at each charge that the defect held. A relaxation stops, often at its first step in the second functional, once it is predicted to gain under 4 meV more in the first or 8 meV in the second, and that gain is counted. One that runs out of steps may have up to 50 meV left. The size correction (after Kumagai and Oba) uses a static permittivity of 7.8 to 9.0 by axis. Of three sites it is on the one that is lowest at a charge of −1, by 0.76 and 0.80 eV in PBEsol. Its other charges were started only there, and on another site its levels may differ. Of the seven sites that O has, only three were calculated.", "Only the nearest neighbours are listed, so longer bonds may be left out.", "The remaining notes are on the crystal's structure and ground state.", "The gap in r²SCAN is typically 20 to 30% too narrow, by our tests."], "caution": "Some of these results are doubtful; see the notes after them.", "structure": {"cell": {"a": 7.524, "b": 10.527, "c": 10.88, "beta": 109.5}, "sites": [["Ca", "4e", 0.0296, 0.0847, 0.3159], ["Ca", "4e", 0.1639, 0.6326, 0.586], ["Ca", "4e", 0.3298, 0.1351, 0.9239], ["Ca", "4e", 0.4703, 0.5964, 0.2007], ["Si", "4e", 0.227, 0.194, 0.6326], ["Si", "4e", 0.3477, 0.6918, 0.8778], ["O", "4e", 0.0887, 0.2358, 0.4904], ["O", "4e", 0.2184, 0.0467, 0.67], ["O", "4e", 0.2291, 0.2187, 0.2559], ["O", "4e", 0.2209, 0.7195, 0.2599], ["O", "4e", 0.3024, 0.5447, 0.8374], ["O", "4e", 0.3612, 0.7324, 0.0242], ["O", "4e", 0.4363, 0.2292, 0.6209], ["F", "4e", 0.0748, -0.0005, 0.8968], ["F", "4e", 0.4274, 0.505, 0.6003]], "relaxed_in": "r²SCAN", "starting_structure": "a measured one from the Crystallography Open Database"}, "values": {"host_band_gap_eV": 6.45, "stable_charges": null, "transition_levels": [{"charges": "+1/0", "above_valence_band_eV": null, "below_conduction_band_eV": null}, {"charges": "0/-1", "above_valence_band_eV": 2.49, "below_conduction_band_eV": 3.97}]}, "ground_state": {"method": "r²SCAN", "program": "our DFT code", "energy_above_hull_meV_per_atom": 0, "magnetic_order": "none"}, "notes_on_the_results": {"notes": ["VASP then ran HSE06 on three of the defect's structures and on the perfect cell, with the atoms held. Those are the states that were stable in r²SCAN or might become so, and the hybrid hasn't tested any other charge. The valence-band top is the perfect cell's highest level, moved by r²SCAN's step from its k-point to the true top, and the gap of 6.5 eV is HSE06's by our DFT code.", "The study in r²SCAN has these doubts. At a charge of +1, but for the move of the valence-band top to HSE06's, holes are bound hardly more deeply than in the perfect crystal, if at all, and may lie on the host. So that charge isn't counted. Whether a charge more positive than 0 is stable isn't known, since that turns on an energy that this method can't give. The hybrid ran only on its structures, so a level beside a charge of +1 isn't settled here either.", "As the Fermi level rises through the gap, the defect's charge seems to go from +1 to 0, then −1. (+1/0) isn't settled, and came out 0.17 eV above the valence-band top and 6.28 eV below the conduction-band bottom. (0/−1) lies 2.49 eV above the valence-band top and 3.97 eV below the conduction-band bottom.", "Counting from the valence-band top, the study from r²SCAN's energies, in the same gap, has (+1/0) at 0.53 eV; (0/−1) at 2.57 eV. Not all of that study's levels are settled.", "At a charge of −1, it has 2 Si at 1.67 Å and 2 Ca at 2.36 to 2.44 Å, where O had 2 Si at 1.67 Å and 2 Ca at 2.48 to 2.59 Å. At a charge of 0, with one unpaired electron and 67% of the atoms' spin on one N, it has 2 Si at 1.71 Å and 1 Ca at 2.48 Å, where O had 2 Si at 1.67 Å and 1 Ca at 2.48 Å. At a charge of +1, it has 2 Si at 1.72 Å and 1 Ca at 2.54 Å, where O had 2 Si at 1.67 Å and 1 Ca at 2.48 Å.", "At a charge of +1, HSE06 leaves a force of 0.8 eV/Å, net of any in the perfect cell, on an atom, so that state might gain up to some tenths of an eV by relaxing.", "HSE06 often makes so wide a gap too narrow, by a few tenths of an eV or, in the widest, by over 2 eV, so levels may lie further from one edge or both than is given, and one just inside the true gap may be missed."], "on_the_method": {"known_error": "Only two deep acceptors' levels were checked, which were 0.06 and 0.13 eV deeper than measured."}}, "run_times": {"this_property": ["Our DFT code, r²SCAN single point (60 atoms, 20 k-points): 13 s on 16 vCPUs (AMD EPYC).", "Our DFT code, HSE06 single point with band energies (60 atoms, 6 k-points, bands at 1 k-point): 3.2 min on 32 vCPUs (AMD EPYC).", "Our DFT code, r²SCAN single point with band energies (60 atoms, 24 k-points, bands at 4 k-points): 23 s on 16 vCPUs (AMD EPYC).", "Our DFT code, r²SCAN DFPT Γ-point phonons, permittivity and Born charges with their ground state (60 atoms, 20 k-points, further k-points of its own for the field's response): 6.3 min on 16 vCPUs (AMD EPYC).", "pydefect, finite-size charge corrections, 12 runs: 2 to 3 s each on 4 vCPUs, summing to 29 s.", "Its runs, timed or not, include those on the perfect crystal, and the semilocal search for the defect's structures."]}}